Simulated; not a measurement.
{"formula": "MoRu3", "space_group": "P6_3/mmc", "property": "core-level shift in X-ray photoemission", "of": {"line": "Mo 3d", "reference": "molybdenum, in space group 229"}, "method": {"name": "r²SCAN without spin–orbit coupling, with a core electron lifted to the Fermi level on one atom in a supercell of 48 atoms, and the valence electrons relaxed (ΔSCF). Our own script subtracts the reference crystal's result", "program": "VASP 6.6.1", "known_error": "In our tests on 43 lines of metals it missed the measured shifts by 0.3 eV on average, and Pd's and Pt's in intermetallics were about 0.6 too high."}, "notes": ["A positive shift is a higher binding energy than the reference's. The initial-state part is from the level's depth in the ground state, and the screening part is positive where the hole is screened less well than in the reference. Satellites, vibrations and surfaces are left out.", "The level's depth is from the crystal's own cell, and the screening part from two runs of the supercell with the same settings, with the hole and without. There the hole's atom is a species of its own, and the others may have softer PAW files.", "The reference was calculated at its measured structure."], "structure": {"cell": {"a": 5.462, "c": 4.325}, "sites": [["Mo", "2c", "1/3", "2/3", 0.25], ["Ru", "6h", 0.8333, 0.6666, 0.25]], "relaxed_in": "r²SCAN", "starting_structure": "a calculated one from the Materials Project"}, "values": {"binding_energy_from_the_fermi_level_eV": 227.57, "binding_energy_shift_eV": -0.33, "initial_state_part_eV": -0.21, "screening_part_eV": -0.12, "counted_from": "the Fermi level", "reference_counted_from": "the Fermi level"}, "ground_state": {"method": "r²SCAN", "program": "our DFT code", "energy_above_hull_meV_per_atom": 0, "magnetic_order": "none"}, "run_times": {"this_property": ["VASP, r²SCAN ground state with its core levels, 2 runs: 26 s (1 atom, 24×24×24 k-mesh) and 1.9 min (8 atoms, 972 k-points) on 16 vCPUs (AMD EPYC).", "VASP, r²SCAN ΔSCF core-level binding energy from a ground state and a core-hole run, 2 runs (4×4×4 k-mesh): 4.3 min (27 atoms) and 12 min (48 atoms) on 16 vCPUs.", "Together these used 5.0 vCPU-hours.", "Its runs, timed or not, include those on its reference."]}}